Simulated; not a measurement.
{"formula": "Cu3POSe3", "space_group": "Cm", "property": "point defect", "of": {"defect": "N on Se's site", "site": ["Se", "2a", 0.9981, 0, 0.364]}, "method": {"name": "r²SCAN supercell at one k-point, searched from several starting structures in PBEsol, corrected for its size, and set against HSE06's band edges", "program": "VASP 6.6.1, with our DFT code for the band edges and the permittivity, and pydefect 0.10.1 for the correction", "known_error": "Twenty-four acceptors' levels were 0.26 eV from measured ones on average, and mostly too deep; formation energies were 0.5 eV off for Schottky and Frenkel pairs, nearly all in halides, and a like calculation of neutral oxygen vacancies was 0.8 eV off."}, "notes": ["Charges from +1 to −1 were calculated, in a supercell of 48 atoms whose images lie 9.9 Å apart. There, at one mean-value k-point, away from Γ, VASP relaxed nine defect structures with PBEsol, and then, with r²SCAN, the best at each charge that the defect held. A relaxation stops, often at its first step in the second functional, once it is predicted to gain under 4 meV more in the first or 8 meV in the second, and that gain is counted. One that runs out of steps may have up to 50 meV left. The size correction (after Kumagai and Oba) uses a static permittivity of 9.6 to 15.2 by axis. Of two sites it is on the one that is lowest at a charge of −1, by 0.07 eV in PBEsol. Its other charges were started only there, and on another site its levels may differ.", "Only the nearest neighbours are listed, so longer bonds may be left out.", "The remaining notes are on the crystal's structure and ground state.", "r²SCAN binds monovalent Cu in oxides too weakly against divalent Cu and the metal, by about 0.1 eV for each Cu atom in our test against measurement. So it makes Cu₂O unstable against CuO and Cu, though the real one is stable.", "r²SCAN puts Cu's and Ag's filled d levels too high, so such a compound's gap is typically 0.6 to 1.1 eV too narrow, and can close."], "caution": "Some of these results are doubtful; see the notes after them.", "values": {"stable_charges": null, "transition_levels": null, "formation_energy_with_fermi_level_at_valence_band_top_eV": null, "formation_energy_with_fermi_level_in_mid_gap_eV": null}, "structure": {"cell": {"a": 8.215, "b": 7.454, "c": 6.353, "beta": 129.07}, "sites": [["Cu", "2a", 0, 0, 0], ["Cu", "4b", 0.1694, 0.282, 0.5932], ["P", "2a", 0.6441, 0, 0.1264], ["O", "2a", 0.5835, 0, 0.31], ["Se", "2a", 0.9981, 0, 0.364], ["Se", "4b", 0.0346, 0.264, 0.8372]], "relaxed_in": "r²SCAN", "starting_structure": "a calculated one from the Open Quantum Materials Database"}, "ground_state": {"method": "r²SCAN", "program": "our DFT code", "energy_above_hull_meV_per_atom": 122, "magnetic_order": "none"}, "notes_on_the_results": {"notes": ["The band edges are HSE06's, by our DFT code, 1.3 eV apart. Aligned by the mean electrostatic potential, HSE06's valence-band top lies 0.58 eV below r²SCAN's, and its conduction-band bottom 0.20 eV above r²SCAN's, whose gap is 0.49 eV with the supercell's settings. Unless it is said below, a deep level stays put while those edges move, so its depth changes by that edge's shift.", "The defect's levels aren't settled, since at a charge of +1 a run didn't finish or didn't settle.", "The study goes on without counting those runs of the defect, so none of the numbers below is settled. That leaves no calculated state at a charge of +1, though one there may be stable. It may lie far lower, so any formation energy below may be far too high, and any charge beyond those that were calculated is a guess. As the Fermi level rises through the gap, the defect's charge goes from 0 to −1. (0/−1) is shallow: no deeper state of its hole was found, and a hydrogen-like model with a calculated band mass of 0.61 free-electron masses binds it by roughly 0.06 eV.", "At a charge of −1, it has 1 P at 1.59 Å and 3 Cu at 1.93 to 1.96 Å, where Se had 1 P at 2.28 Å and 3 Cu at 2.32 to 2.44 Å, and lies 0.5 Å off the site, and 2 Cu atoms have moved 0.8 to 0.9 Å towards the defect's site.", "Formation energy, not settled: 0.87 eV with the Fermi level in mid-gap (1.45 eV at the valence-band top and 0.24 eV at the conduction-band bottom), under the conditions of growth that favour the defect most, with chemical potentials, counted from the elements at 0 K, of −1.03 eV for N and −0.25 eV for Se, in equilibrium with N₂ gas at 1000 K and 1 bar, solid CuP₂ from the Materials Project, solid CuSe from our own calculations and solid Cu₃PSe₄ from the Materials Project. These energies put the crystal 122 meV per atom above its competing phases of other formulas, so it is taken as level with them, which narrows the chemical potentials' range or fixes them.", "At a charge of +1 at least one starting structure didn't settle, or rearranged the whole cell, and is left out."]}, "run_times": {"this_property": ["Our DFT code, r²SCAN single point (8 atoms, 60 k-points): 7 s on 4 vCPUs (Intel Xeon 6975P-C).", "Our DFT code, HSE06 single point with band energies (8 atoms, 5×5×5 k-mesh, bands at 2 k-points): 2.2 min on 16 vCPUs (AMD EPYC).", "Our DFT code, r²SCAN single point with band energies (8 atoms, 128 k-points, bands at 4 k-points): 18 s on 4 vCPUs (Intel Xeon 6975P-C).", "Our DFT code, r²SCAN DFPT Γ-point phonons, permittivity and Born charges with their ground state (8 atoms, 252 k-points, further k-points of its own for the field's response): 2.5 min on 16 vCPUs (AMD EPYC).", "pydefect, finite-size charge corrections, 8 runs: 2 to 3 s each on 4 vCPUs (AMD EPYC), summing to 20 s.", "Its runs, timed or not, include those on the perfect crystal, and any on an element, but not those behind its hull of competing phases."]}}